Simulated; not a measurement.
{"film": "amorphous In–Ga–Zn oxide (In:Ga:Zn = 3:1:1)", "defect": "an oxygen vacancy", "method": "Plane-wave PAW DFT in VASP 6.6.1, with the potentials In_d, Ga_d_GW, Zn, O and H, at 450 eV, in a periodic amorphous cell of about 72 metal atoms, made self-consistent at the one k-point (¼, ¼, ¼). Each run begins with a rough one in PBEsol, which in a charged cell gives a BRMIX warning, as it starts from neutral atoms. Every run is a single point at a structure that r²SCAN relaxed in our DFT code, in a cell that a learned potential had quenched. A defect's structure is a minimum from a search about one site. It needn't be the lowest there, nor its charge the stable one. The cell has one defect for about 100 O, and a uniform background cancels any charge. Its O are matched to the perfect film's by the least movement, which also names any vacant site, and a distance from the defect is from the nearest of that site and its H. r²SCAN and LAK are meta-GGAs, and HSE06 is a screened hybrid. A quadrupole coupling, as NMR sees it, is C_Q = eQV_zz/h, where V_zz is the largest principal value in size of the electric field gradient at the nucleus, with the atoms at rest and no spin. η is that tensor's asymmetry, from 0 to 1, and near 1 the sign of C_Q means little. Q is 2.85783 for ²H, −25.58 for ¹⁷O, 772 for ¹¹⁵In, 107 for ⁷¹Ga and 122 for ⁶⁷Zn, in mb (Pyykkö, Mol. Phys. 116, 1328, 2018), the last good to 8%. The cores are frozen, so their polarisation is left out. The atoms described are any H, any hydroxyl's O, the nearest metal to any H on metal and, where electrons are trapped, the nearby metal or pair of metals whose spheres gain most s electrons in r²SCAN. Beside an H, those must also match the metals that hold the electrons in our DFT code. If that leaves no O or no metal, the most changed one is added, which is that within 4 Å whose 1s level the defect moves most, up or down. In, Ga and Zn count as bonded to O within 2.65, 2.35 and 2.5 Å, and to H within 2.45, 2.2 and 2.25, and H to O within 1.3.", "film's_making": "The film is modelled by 8 cubic, periodic and stoichiometric cells of 168 atoms, with no surface and no hydrogen of their own. A learned potential cooled each from a melt, at 10 K/ps from 1,900 to 700 K, at no pressure. r²SCAN relaxed the cells to zero pressure, though a cube keeps a shear stress of about 1 GPa, and aged them: it put a vacancy (neutral, and +2) or a proton at each O, or a hydride beside each metal atom, relaxed, undid that and relaxed again, and kept any form that was over 0.04 eV lower with no O–O or metal–metal bond. A wider search can still find lower ones. A sputtered or ALD film isn't made so, and its structure may differ.", "known_errors": "Against PySCF's r²SCAN with all electrons in 11 small molecules, the gradients at In, Ga and Zn were on average 10 to 12% too small with the usual potentials, and 2 to 4% with semicore ones, which free the next s and p shells. With either they were about 4% too small at O, and 3% too large at H. In four cells of amorphous InGaZnO₄, semicore potentials raised In's by 10%, Ga's by 9% and Zn's by 4%. No value here is corrected for that. In five defects' cells with the usual potentials, a cutoff of 600 eV or four k-points moved an element's in r²SCAN by under 1% on average. No larger cell was tried, and no second code has repeated a film.", "lab_check": "Against seven measured couplings of Zn, Ga and O in crystalline oxides and hydroxides, r²SCAN's median miss was 20%, which misses our bar of 15%, LAK's 20% and HSE06's 18%. r²SCAN's were 20 to 26% too small at three Ga, 43% at the one Zn, and up to 17% too large at three O. With semicore potentials, which we tried afterwards, its median miss was 18%. We found none at In or H, or in a film.", "series": "Quadrupole couplings: oxygen vacancies in amorphous In–Ga–Zn oxide (In:Ga:Zn = 3:1:1)", "cell": {"name": "cell 7, site 113", "atoms_with_no_defect": "In42 Ga14 Zn14 O98", "side_Å": 12.91, "film's_density_g/cm³": 6.27}, "charge": "0", "metals_about_the_vacant_site_in_the_perfect_film": "In2Ga", "atoms_within_4_Å_of_the_defect_or_described_below,_by_their_numbers_in_this_cell,_xyz_in_Å": "the vacant site: 0.00 0.00 0.00; In 36: -0.92 1.12 0.02; Ga 48: 0.85 -0.02 -1.60; O 87: -0.36 1.01 2.20; O 135: 1.21 -2.51 -0.47; O 117: 2.63 -0.05 -1.07; In 2: 0.56 -1.09 2.67; O 121: -1.94 -2.02 -0.93; O 132: -0.87 -2.28 1.70; O 160: 0.66 1.66 -2.47; O 155: 0.21 3.10 0.35; O 100: 2.27 0.34 2.13; O 75: 0.44 -1.40 -2.88; O 109: -2.81 1.68 0.49; In 6: 1.41 2.27 2.02; Zn 61: -2.64 -1.67 1.52; Ga 52: -1.43 -1.78 -2.70; In 38: -0.52 -3.62 -0.03; In 3: 2.91 -2.47 0.69; In 9: 1.58 3.30 -1.48; O 159: 2.90 2.70 0.47", "about_this_form": ["The film doesn't go back once this defect is undone, so its changes include a lasting rearrangement."], "nuclei": [{"nucleus": "¹⁷O of atom 87", "is": "the most changed O within 4 Å", "neighbours_(and_how_many_O_each_metal_has)": "Ga at 1.87 Å (4 O), In at 2.18 Å (5 O), In at 2.26 Å (3 O), In at 2.34 Å (6 O)", "from_the_defect_Å": 2.45, "in_the_perfect_film": "Ga at 1.85 Å (5 O), In at 2.09 Å (5 O), In at 2.21 Å (6 O)", "moved_from_there_Å": 0.31, "in_the_perfect_film_in_r²SCAN": {"C_Q_MHz": 4.23, "η": 0.67}, "C_Q_MHz": {"r²SCAN": 2.74, "LAK": 2.64, "HSE06": 2.75}, "η": {"r²SCAN": 0.59, "LAK": 0.52, "HSE06": 0.66}}, {"nucleus": "¹¹⁵In of atom 36", "is": "a metal with a share of the trapped electrons", "neighbours": "O at 2.03, 2.26 and 2.30 Å; nearest metal Ga at 2.66 Å", "from_the_defect_Å": 1.45, "in_the_perfect_film": "O at 2.03, 2.07, 2.15, 2.31 and 2.35 Å; nearest metal Ga at 3.04 Å", "moved_from_there_Å": 0.72, "s_electrons_gained_in_r²SCAN": 0.2, "in_the_perfect_film_in_r²SCAN": {"C_Q_MHz": 274, "η": 0.88}, "C_Q_MHz": {"r²SCAN": -519, "LAK": -525, "HSE06": -554}, "η": {"r²SCAN": 0.42, "LAK": 0.42, "HSE06": 0.41}}, {"nucleus": "⁷¹Ga of atom 48", "is": "a metal with a share of the trapped electrons", "neighbours": "O at 1.86, 1.90 and 1.92 Å; nearest metal In at 2.66 Å", "from_the_defect_Å": 1.82, "in_the_perfect_film": "O at 1.83, 1.83, 1.90 and 1.99 Å; nearest metal In at 3.04 Å", "moved_from_there_Å": 0.3, "s_electrons_gained_in_r²SCAN": 0.06, "in_the_perfect_film_in_r²SCAN": {"C_Q_MHz": 20.5, "η": 0.34}, "C_Q_MHz": {"r²SCAN": 9.6, "LAK": -9.3, "HSE06": 9.8}, "η": {"r²SCAN": 0.93, "LAK": 0.97, "HSE06": 0.93}}], "other_atoms_within_4_Å": {"columns": "the atom (and its neighbours), its distance from the defect in Å, C_Q in MHz in the perfect film in r²SCAN, the same here in r²SCAN, LAK and HSE06, and η here in r²SCAN", "rows": ["O 135 (In3) 2.83 3.04 3.22 3.05 3.45 0.53", "O 117 (In2Ga) 2.84 5.71 5.98 5.65 6.21 0.20", "In 2 (6 O) 2.94 189 187 185 198 0.47", "O 121 (InGa2) 2.95 3.94 -2.92 -2.72 -3.02 0.92", "O 132 (In3Zn) 2.97 3.15 -3.64 -3.49 -3.78 0.88", "O 160 (InGaZn, was In2GaZn) 3.05 3.18 5.72 5.37 5.96 0.13", "O 155 (In4) 3.13 -1.79 2.39 2.28 2.50 0.51", "O 100 (In3Zn) 3.13 2.15 2.48 2.23 2.71 0.33", "O 75 (InGa2, was In2Ga2) 3.23 4.79 5.16 4.91 5.32 0.22", "O 109 (In2Zn) 3.31 4.69 4.64 4.17 4.97 0.65", "In 6 (5 O) 3.35 152 135 132 143 0.81", "Zn 61 (3 O, was 4 O) 3.47 37.8 45.3 46.3 45.9 0.41", "Ga 52 (4 O) 3.53 -16.0 -14.9 -14.9 -15.4 0.45", "In 38 (6 O) 3.66 -157 -160 -161 -169 0.56", "In 3 (5 O) 3.88 292 306 305 319 0.44", "In 9 (6 O) 3.95 124 138 137 144 0.20", "O 159 (In3Ga) 3.99 -1.97 -2.42 -2.31 -2.51 0.42"]}, "run_times": ["r²SCAN ground state, with core levels and field gradients, in VASP, 2 runs (167 to 168 atoms): 615 to 625 s each on 16 vCPUs (Intel Xeon).", "LAK ground state, with core levels and field gradients, in VASP (167 atoms): 657 s on 16 vCPUs (Intel Xeon).", "HSE06 ground state, with core levels and field gradients, in VASP (167 atoms): 3,912 s on 16 vCPUs (AMD EPYC)."]}